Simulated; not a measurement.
{"series": "Light impurities in Ru₂Al₃, between the sites", "what_changes": "the guest", "about": "These values are gathered from the members' own records, and the series may have further members that aren't given here. A pair of members is compared in the methods that have both. The methods disagree on it if two put it in opposite orders, each by more than any stated margin, and it's otherwise too close to tell if one is within that margin. Signs are counted likewise. A percentage is null where the mean size is within the margin. Agreement between methods doesn't show that they're right.", "quantities": [{"quantity": "the static solution energy from the guest's element, in eV", "methods_and_checks": ["Calculated in VASP, in an ideal crystal, at r²SCAN's structures, which began from learned potentials' searches. The other methods are single points. We found no sound measurement for this sort of guest and host, so these values are unchecked."], "members": [{"member": "He", "note": "The guest's element is taken as He gas.", "r²SCAN": 4.3, "r²SCAN+rVV10": 4.31, "PBEsol": 4.06, "RPBE": 4.3}, {"member": "B", "note": "The guest's element is taken as α-rhombohedral B.", "r²SCAN": 1.01, "r²SCAN+rVV10": 1.02, "PBEsol": 0.91, "RPBE": 0.92}, {"member": "C", "note": "The guest's element is taken as diamond, which is not its standard state.", "r²SCAN": 1.76, "r²SCAN+rVV10": 1.76, "PBEsol": 1.61, "RPBE": 1.64}, {"member": "N", "note": "The guest's element is taken as N₂ gas.", "r²SCAN": 0.38, "r²SCAN+rVV10": 0.25, "PBEsol": 0.24, "RPBE": 0.9}, {"member": "O", "note": "The guest's element is taken as O₂ gas.", "r²SCAN": -1.18, "r²SCAN+rVV10": -1.26, "PBEsol": -1.24, "RPBE": -0.76}, {"member": "F", "note": "The guest's element is taken as F₂ gas.", "r²SCAN": -0.3, "r²SCAN+rVV10": -0.35, "PBEsol": -0.19, "RPBE": 0.11}, {"member": "P", "note": "The guest's element is taken as P₂ gas, which is not its standard state.", "r²SCAN": 1.65, "r²SCAN+rVV10": 1.51, "PBEsol": 1.15, "RPBE": 1.61}, {"member": "S", "note": "The guest's element is taken as S₂ gas, which is not its standard state.", "r²SCAN": 1.66, "r²SCAN+rVV10": 1.51, "PBEsol": 1.16, "RPBE": 1.74}, {"member": "Cl", "note": "The guest's element is taken as Cl₂ gas.", "r²SCAN": 4.22, "r²SCAN+rVV10": 4.08, "PBEsol": 3.85, "RPBE": 4.43}, {"member": "Ar", "note": "The guest's element is taken as Ar gas. Its own record lists a doubt.", "r²SCAN": 11.12, "r²SCAN+rVV10": 11.01, "PBEsol": 10.49, "RPBE": 11.07}, {"member": "Br", "note": "The guest's element is taken as Br₂ gas, which is not its standard state. Its own record lists a doubt.", "r²SCAN": 6.27, "r²SCAN+rVV10": 6.14, "PBEsol": 5.69, "RPBE": 6.19}, {"member": "I", "note": "The guest's element is taken as I₂ gas, which is not its standard state. In its lowest form the guest has taken a host atom's site, and pushed that atom out. In the lowest interstitial at least one of the host's atoms has left its own site, which may take a high barrier. The values assume that such an atom stays near, though it may go off altogether and leave the guest with a vacancy. By the quicker settings, the guest in the undisturbed crystal lies about 2.7 eV higher, and would have a higher solution energy, a stronger binding to vacancies and perhaps a lower barrier, by up to that much. Its own record lists a doubt.", "r²SCAN": 8.59, "r²SCAN+rVV10": 8.39, "PBEsol": 7.64, "RPBE": 8.2}], "agreement": {"margin": 0.03, "all methods": {"on_each_member's_sign": {"agree": 11, "disagree": 1}, "on_each_pair's_order": {"agree": 61, "disagree": 2, "too_close_to_tell": 3}}, "r²SCAN+rVV10 against r²SCAN": {"on_each_member's_sign": {"agree": 12, "disagree": 0}, "on_each_pair's_order": {"agree": 65, "disagree": 0, "too_close_to_tell": 1}, "mean_difference": -0.0925, "mean_absolute_difference_as_percent_of_the_mean_size": 2.7, "mean_absolute_difference_in_changes_between_members_as_percent_of_their_mean_size": 1.9}, "PBEsol against r²SCAN": {"on_each_member's_sign": {"agree": 12, "disagree": 0}, "on_each_pair's_order": {"agree": 65, "disagree": 0, "too_close_to_tell": 1}, "mean_difference": -0.342, "mean_absolute_difference_as_percent_of_the_mean_size": 10.2, "mean_absolute_difference_in_changes_between_members_as_percent_of_their_mean_size": 8.2}, "RPBE against r²SCAN": {"on_each_member's_sign": {"agree": 11, "disagree": 1}, "on_each_pair's_order": {"agree": 61, "disagree": 2, "too_close_to_tell": 3}, "mean_difference": 0.0725, "mean_absolute_difference_as_percent_of_the_mean_size": 5.7, "mean_absolute_difference_in_changes_between_members_as_percent_of_their_mean_size": 7.2}}}, {"quantity": "the static migration barrier in the easiest direction, in eV", "methods_and_checks": [{"for": ["He", "F", "P", "S", "Cl", "Ar", "Br", "I"], "about": "Calculated in VASP, in an ideal crystal, at r²SCAN's structures, which began from learned potentials' searches. The other methods are single points. We found no sound measurement for this sort of guest and host, so these values are unchecked."}, {"for": ["B", "C", "N", "O"], "about": "Calculated in VASP, in an ideal crystal, at r²SCAN's structures, which began from learned potentials' searches. The other methods are single points. A check against measurements of B, C, N or O in compounds had too few cases for a verdict."}], "members": [{"member": "He", "note": "With vacancies in equilibrium, r²SCAN has at most about 10^-1 of the guests as interstitials at 400 °C.", "r²SCAN": 0.45, "r²SCAN+rVV10": 0.44, "PBEsol": 0.41, "RPBE": 0.37}, {"member": "B", "r²SCAN": 1.83, "r²SCAN+rVV10": 1.84, "PBEsol": 1.81, "RPBE": 1.7}, {"member": "C", "r²SCAN": 1.94, "r²SCAN+rVV10": 1.98, "PBEsol": 1.9, "RPBE": 1.68}, {"member": "N", "r²SCAN": 1.38, "r²SCAN+rVV10": 1.42, "PBEsol": 1.24, "RPBE": 1.07}, {"member": "O", "r²SCAN": 0.36, "r²SCAN+rVV10": 0.34, "PBEsol": 0.37, "RPBE": 0.42}, {"member": "F", "note": "With vacancies in equilibrium, r²SCAN has at most about 10^-3 of the guests as interstitials at 400 °C. Its own record lists a doubt.", "r²SCAN": 0.59, "r²SCAN+rVV10": 0.6, "PBEsol": 0.57, "RPBE": 0.53}, {"member": "P", "note": "With vacancies in equilibrium, r²SCAN has at most about 10^-21 of the guests as interstitials at 400 °C.", "r²SCAN": 1.24, "r²SCAN+rVV10": 1.24, "PBEsol": 1.25, "RPBE": 1.26}, {"member": "S", "note": "With vacancies in equilibrium, r²SCAN has at most about 10^-11 of the guests as interstitials at 400 °C.", "r²SCAN": 2.35, "r²SCAN+rVV10": 2.36, "PBEsol": 2.23, "RPBE": 2.14}, {"member": "Cl", "note": "With vacancies in equilibrium, r²SCAN has at most about 10^-10 of the guests as interstitials at 400 °C.", "r²SCAN": 1.76, "r²SCAN+rVV10": 1.78, "PBEsol": 1.64, "RPBE": 1.45}, {"member": "Ar", "note": "With vacancies in equilibrium, r²SCAN has at most about 10^-18 of the guests as interstitials at 400 °C. Its own record lists a doubt.", "r²SCAN": 0.73, "r²SCAN+rVV10": 0.74, "PBEsol": 0.55, "RPBE": 0.45}, {"member": "Br", "note": "With vacancies in equilibrium, r²SCAN has at most about 10^-21 of the guests as interstitials at 400 °C. Its own record lists a doubt.", "r²SCAN": 2.18, "r²SCAN+rVV10": 2.19, "PBEsol": 2.01, "RPBE": 1.91}, {"member": "I", "note": "In its lowest form the guest has taken a host atom's site, and pushed that atom out. In the lowest interstitial at least one of the host's atoms has left its own site, which may take a high barrier. The values assume that such an atom stays near, though it may go off altogether and leave the guest with a vacancy. By the quicker settings, the guest in the undisturbed crystal lies about 2.7 eV higher, and would have a higher solution energy, a stronger binding to vacancies and perhaps a lower barrier, by up to that much. With vacancies in equilibrium, r²SCAN has at most about 10^-34 of the guests as interstitials at 400 °C. Its own record lists a doubt.", "r²SCAN": 2.06, "r²SCAN+rVV10": 2.1, "PBEsol": 2.1, "RPBE": 1.87}], "agreement": {"margin": 0.03, "all methods": {"on_each_member's_sign": {"agree": 12, "disagree": 0}, "on_each_pair's_order": {"agree": 60, "disagree": 4, "too_close_to_tell": 2}}, "r²SCAN+rVV10 against r²SCAN": {"on_each_member's_sign": {"agree": 12, "disagree": 0}, "on_each_pair's_order": {"agree": 66, "disagree": 0}, "mean_difference": 0.0133, "mean_absolute_difference_as_percent_of_the_mean_size": 1.3, "mean_absolute_difference_in_changes_between_members_as_percent_of_their_mean_size": 2.6}, "PBEsol against r²SCAN": {"on_each_member's_sign": {"agree": 12, "disagree": 0}, "on_each_pair's_order": {"agree": 63, "disagree": 1, "too_close_to_tell": 2}, "mean_difference": -0.0658, "mean_absolute_difference_as_percent_of_the_mean_size": 5.4, "mean_absolute_difference_in_changes_between_members_as_percent_of_their_mean_size": 10.5}, "RPBE against r²SCAN": {"on_each_member's_sign": {"agree": 12, "disagree": 0}, "on_each_pair's_order": {"agree": 61, "disagree": 3, "too_close_to_tell": 2}, "mean_difference": -0.168, "mean_absolute_difference_as_percent_of_the_mean_size": 12.9, "mean_absolute_difference_in_changes_between_members_as_percent_of_their_mean_size": 17.8}}}, {"quantity": "log₁₀ of a lone interstitial's diffusivity in m²/s, in the fastest direction at 400 °C, by transition-state theory with the guest's own vibrations", "methods_and_checks": [{"for": ["He", "F", "P", "S", "Cl", "Ar", "Br", "I"], "about": "Calculated in VASP, in an ideal crystal, at r²SCAN's structures, which began from learned potentials' searches. The other methods are single points. We found no sound measurement for this sort of guest and host, so these values are unchecked."}, {"for": ["B", "C", "N", "O"], "about": "Calculated in VASP, in an ideal crystal, at r²SCAN's structures, which began from learned potentials' searches. The other methods are single points. A check against measurements of B, C, N or O in compounds had too few cases for a verdict."}], "members": [{"member": "He", "note": "With vacancies in equilibrium, r²SCAN has at most about 10^-1 of the guests as interstitials at 400 °C.", "r²SCAN": -9.4, "r²SCAN+rVV10": -9.3, "PBEsol": -9.0, "RPBE": -8.8}, {"member": "B", "r²SCAN": -19.7, "r²SCAN+rVV10": -19.9, "PBEsol": -19.6, "RPBE": -18.8}, {"member": "C", "r²SCAN": -20.0, "r²SCAN+rVV10": -20.3, "PBEsol": -19.7, "RPBE": -18.1}, {"member": "N", "r²SCAN": -16.5, "r²SCAN+rVV10": -16.8, "PBEsol": -15.4, "RPBE": -14.2}, {"member": "O", "r²SCAN": -9.0, "r²SCAN+rVV10": -8.9, "PBEsol": -9.1, "RPBE": -9.5}, {"member": "F", "note": "With vacancies in equilibrium, r²SCAN has at most about 10^-3 of the guests as interstitials at 400 °C. Its own record lists a doubt.", "r²SCAN": -11.8, "r²SCAN+rVV10": -11.9, "PBEsol": -11.7, "RPBE": -11.4}, {"member": "P", "note": "With vacancies in equilibrium, r²SCAN has at most about 10^-21 of the guests as interstitials at 400 °C.", "r²SCAN": -15.6, "r²SCAN+rVV10": -15.6, "PBEsol": -15.7, "RPBE": -15.7}, {"member": "S", "note": "With vacancies in equilibrium, r²SCAN has at most about 10^-11 of the guests as interstitials at 400 °C.", "r²SCAN": -24.0, "r²SCAN+rVV10": -24.1, "PBEsol": -23.1, "RPBE": -22.4}, {"member": "Cl", "note": "With vacancies in equilibrium, r²SCAN has at most about 10^-10 of the guests as interstitials at 400 °C.", "r²SCAN": -19.5, "r²SCAN+rVV10": -19.6, "PBEsol": -18.4, "RPBE": -17.2}, {"member": "Ar", "note": "With vacancies in equilibrium, r²SCAN has at most about 10^-18 of the guests as interstitials at 400 °C. Its own record lists a doubt.", "r²SCAN": -12.2, "r²SCAN+rVV10": -12.3, "PBEsol": -10.9, "RPBE": -10.1}, {"member": "Br", "note": "With vacancies in equilibrium, r²SCAN has at most about 10^-21 of the guests as interstitials at 400 °C. Its own record lists a doubt.", "r²SCAN": -22.4, "r²SCAN+rVV10": -22.4, "PBEsol": -21.4, "RPBE": -20.4}, {"member": "I", "note": "In its lowest form the guest has taken a host atom's site, and pushed that atom out. In the lowest interstitial at least one of the host's atoms has left its own site, which may take a high barrier. The values assume that such an atom stays near, though it may go off altogether and leave the guest with a vacancy. By the quicker settings, the guest in the undisturbed crystal lies about 2.7 eV higher, and would have a higher solution energy, a stronger binding to vacancies and perhaps a lower barrier, by up to that much. With vacancies in equilibrium, r²SCAN has at most about 10^-34 of the guests as interstitials at 400 °C. Its own record lists a doubt.", "r²SCAN": -22.8, "r²SCAN+rVV10": -23.1, "PBEsol": -23.1, "RPBE": -21.4}], "agreement": {"margin": 0.3, "all methods": {"on_each_member's_sign": {"agree": 12, "disagree": 0}, "on_each_pair's_order": {"agree": 60, "disagree": 4, "too_close_to_tell": 2}}, "r²SCAN+rVV10 against r²SCAN": {"on_each_member's_sign": {"agree": 12, "disagree": 0}, "on_each_pair's_order": {"agree": 64, "disagree": 0, "too_close_to_tell": 2}, "mean_difference": -0.108, "mean_absolute_difference_as_percent_of_the_mean_size": 0.8, "mean_absolute_difference_in_changes_between_members_as_percent_of_their_mean_size": 2.7}, "PBEsol against r²SCAN": {"on_each_member's_sign": {"agree": 12, "disagree": 0}, "on_each_pair's_order": {"agree": 60, "disagree": 1, "too_close_to_tell": 5}, "mean_difference": 0.483, "mean_absolute_difference_as_percent_of_the_mean_size": 3.4, "mean_absolute_difference_in_changes_between_members_as_percent_of_their_mean_size": 10.6}, "RPBE against r²SCAN": {"on_each_member's_sign": {"agree": 12, "disagree": 0}, "on_each_pair's_order": {"agree": 61, "disagree": 3, "too_close_to_tell": 2}, "mean_difference": 1.24, "mean_absolute_difference_as_percent_of_the_mean_size": 7.9, "mean_absolute_difference_in_changes_between_members_as_percent_of_their_mean_size": 18.0}}}]}